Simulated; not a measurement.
{"formula": "RbNa2PS4", "space_group": "P-42_1c", "property": "band gap", "method": {"name": "HSE06, without phonons or spin–orbit coupling, but for the values that name the coupling", "program": "dft", "known_error": "In our tests on 150 semiconductors to which it gave 1 to 4 eV, HSE06 missed the measured gap by 0.3 eV on average, and was up to about 1 eV too narrow in ionic ones."}, "caution": "The crystal's structure or ground state is in some doubt; see the notes after the results.", "values": {"band_gap_eV": 3.6, "gap_type": "direct", "valence_top_at": "Γ", "conduction_bottom_at": "Γ", "least_direct_gap_eV": 3.6, "band_gap_with_spin_orbit_eV": 3.6}, "structure": {"cell": {"a": 6.859, "c": 8.002}, "sites": [["Rb", "2a", 0, 0, 0], ["Na", "4d", 0, 0.5, 0.1262], ["P", "2b", 0, 0, 0.5], ["S", "8e", 0.1436, 0.2048, 0.3587]], "relaxed_in": "r²SCAN+rVV10", "starting_structure": "a calculated one, made by putting other elements into a structure from the Materials Project or the Crystallography Open Database and relaxing it with the learned potential PET-OMat"}, "ground_state": {"method": "r²SCAN+rVV10", "program": "dft", "energy_above_hull_meV_per_atom": 0, "band_gap_eV": 2.84, "magnetic_order": "none"}, "notes_on_the_results": {"notes": ["Spin–orbit coupling doesn't change the gap in r²SCAN on this structure, and so is taken not to change HSE06's.", "The remaining notes are on the crystal's structure and ground state.", "The crystal's relaxation moved far from the starting structure."]}, "run_times": {"this_property": ["HSE06 single point (16 atoms, 32 k-points): 25 s on 16 vCPUs (Intel Xeon).", "r²SCAN single point, 2 runs (16 atoms): 19 s (36 k-points) and 21 s (96 k-points) on 4 vCPUs (Intel Xeon).", "r²SCAN single point with band energies (16 atoms, 36 k-points, bands at 42 k-points): 21 s on 16 vCPUs (Intel Xeon).", "r²SCAN single point with band energies (16 atoms, 36 k-points, bands at 3 k-points): 24 s on 4 vCPUs (Intel Xeon).", "r²SCAN+SOC single point with band energies (16 atoms, 36 k-points, with a search for the band edges over many further k-points): 42 s on 16 vCPUs (Intel Xeon).", "Together these used 28 vCPU-minutes.", "Of these, the runs added for a study of the band edges with spin–orbit coupling (methods run: r²SCAN, r²SCAN+SOC) used 21 vCPU-minutes.", "A calculation may also rest on runs that weren't added for it."]}}